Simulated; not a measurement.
{"material": "amorphous SiO₂/largely crystalline HfO₂ with an oxide layer of Tb", "family": "dipole layers between amorphous silica and largely crystalline hafnia", "design": {"dopant": "Tb", "codopant": null, "share": 50}, "added_cations_1e14_per_cm2": {"Tb": 7.26}, "method": "Learned potentials made this structure. NEP89 quenched the two films, and PET-MAD relaxed them, and then, with every mass set to 25 u, melted the middle of the stack at 5000 K, held it at 3200 K for 4.5 ps, cooled it to 1400 K in 9 ps and then to 100 K, and relaxed it. r²SCAN in our DFT code at 500 eV (PAW, Γ point, dipole correction) then relaxed it for up to 12 steps, towards 0.12 eV/Å. Atoms tagged 0 stayed where the potentials put them, and those tagged 2 moved as one body. The undoped stacks' and crystalline oxides' values were calculated beforehand in our DFT code, with the same PAW files. A threshold shift is the vacuum step of a blank, which is the same stack with a layer of HfO₂, less this stack's. The learned potential is poor for open 4f shells, so it melted Y in place of Tb, and only the DFT relaxation tells the two apart. There Tb is trivalent, with its 4f electrons held in the core, so their levels are left out of the gap.", "check_against_measurements": "This method missed its check: for six elements, differences between mean shifts were 0.32 V off, where 0.25 was allowed and predicting no change gives 0.44. That supports a large change's direction, and not its size. The other quantities are unchecked. No measured shift was compared for Tb.", "limits": "There is no silicon channel, gate metal or fixed charge, and the layer was put at the interface by hand. The potentials have no explicit long-range electrostatics. PET-MAD's energies favour large dipoles more than r²SCAN's do, so it probably exaggerates differences between layers. The slab's free faces can set its gap. The melt's height is fixed by an assumed volume for each oxide, which the added thickness mostly repeats.", "note": "This is one small glass. Its step scatters from glass to glass by 0.6 to 1.2 V, depending on the layer, so only the mean of many is a prediction. A state's shares are as our DFT code divides it among the atoms, and another division would give other shares.", "caution": "Some of these results are doubtful; see the notes after them.", "zero_of_the_shifts": "The blank only adds HfO₂ to HfO₂, which should shift nothing, yet its vacuum step lies 0.26 ± 0.05 V from that of the stack with no layer, for an unknown cause. So the zero of these shifts is unsure by about that much, and those from the blank were mostly more negative than the measured ones.", "threshold_shift_of_all_cells_V": {"mean": -0.387, "standard_error": 0.08, "cells": 128, "mean_from_the_stack_with_no_layer": -0.123}, "r2SCAN": {"vacuum_step_hafnia_less_silica_eV": -2.268, "slab_gap_eV": 3.083, "highest_filled_state_shares": {"O": 0.95, "Si": 0.04, "Hf": 0.0, "Tb": 0.01}, "lowest_empty_state_shares": {"O": 0.44, "Si": 0.0, "Hf": 0.52, "Tb": 0.03}, "threshold_shift_V": 0.34, "largest_force_left_eV_per_angstrom": 0.146, "dopants": {"Tb": {"effective_coordination_number": 5.47, "oxygen_bond_angstrom": 2.286, "share_of_its_oxygens_on_Si": 0.51, "share_of_its_oxygens_on_Hf": 0.57}}, "Si_O_Si_bridges": 40, "oxygens_on_one_Si": 16, "O_O_bonds": 0}, "structure_from_the_learned_potentials": {"cell_angstrom": [10.5, 10.5, 29.0], "elements": "O O O O Si O O Si Si Si O O Si O O O O Si Si O O O O O Si Si O Si O O O O O Si Si Si O Si Si Si Si O O O O O O Si O O O O O O O O O O Si Si Si O O Si O O Si O O O Si O O O O O Hf O O Hf O O O O Hf O O O O O O O Hf O Hf O Hf O O Hf O O Hf Hf Hf Hf O Hf Hf O O Hf O O Hf O O O O O O Hf Hf O Hf O O O O O Hf Hf Hf O O Hf O Hf O O Hf O O O O O Tb O Tb O O Tb O Tb O Tb O Tb Tb O O Tb O O", "tags": "10110100000110001001000101100101011111111000110110010101111011101001000121111222212212211111221112221112111221121212212121112112121222221221122211111111111111111111", "positions_angstrom": [[1.612, 5.859, 10.705], [8.428, 9.501, 7.312], [1.292, 2.528, 9.458], [0.328, 5.721, 13.05], [6.46, 1.243, 5.835], [7.773, 6.996, 12.084], [7.334, 5.438, 5.552], [0.918, 10.482, 6.35], [5.293, 10.36, 8.08], [8.407, 6.592, 6.011], [3.147, 2.494, 5.918], [7.295, 3.753, 11.374], [7.504, 8.408, 12.796], [2.041, 4.934, 5.889], [6.105, 4.55, 7.802], [6.341, 0.931, 7.428], [5.308, 10.383, 9.675], [0.314, 2.493, 8.162], [7.405, 8.448, 8.007], [1.973, 9.731, 9.969], [0.814, 1.424, 7.072], [8.409, 8.034, 5.18], [5.873, 8.886, 7.619], [5.162, 5.327, 9.891], [0.693, 5.272, 6.756], [5.475, 10.44, 11.275], [5.674, 1.479, 11.806], [3.574, 0.929, 5.964], [9.287, 2.164, 8.555], [5.397, 2.757, 9.586], [3.861, 0.274, 7.439], [4.02, 9.915, 11.774], [2.281, 0.068, 5.452], [0.614, 9.329, 9.15], [1.894, 9.734, 14.198], [1.574, 5.154, 12.171], [4.626, 3.343, 14.656], [0.464, 6.276, 9.539], [9.123, 1.22, 9.875], [3.475, 4.455, 14.532], [2.462, 10.162, 11.437], [7.872, 6.982, 7.503], [10.147, 10.115, 5.401], [5.003, 0.852, 5.166], [8.971, 2.409, 13.91], [0.202, 7.879, 9.657], [0.218, 3.897, 7.421], [6.499, 2.469, 10.775], [2.107, 1.241, 11.61], [9.927, 5.966, 5.985], [1.153, 6.205, 7.984], [6.596, 9.513, 11.984], [7.592, 0.254, 5.175], [9.511, 0.842, 16.355], [3.555, 4.084, 7.929], [7.581, 1.311, 10.254], [10.486, 3.88, 16.554], [6.61, 8.192, 14.182], [1.027, 2.286, 11.042], [6.264, 4.364, 6.17], [1.373, 4.71, 16.392], [9.892, 10.327, 9.58], [9.572, 5.525, 9.865], [4.898, 4.13, 8.843], [9.964, 1.828, 11.161], [6.743, 2.852, 5.721], [3.355, 4.049, 6.304], [1.08, 3.602, 11.96], [0.94, 9.397, 7.554], [4.732, 4.597, 5.615], [8.635, 9.6, 5.703], [7.432, 8.21, 9.575], [4.37, 9.591, 22.019], [8.238, 6.212, 18.202], [2.06, 3.774, 15.186], [5.59, 0.711, 19.589], [9.079, 0.809, 18.375], [7.139, 0.845, 23.779], [1.841, 9.589, 21.813], [0.599, 2.591, 23.401], [7.139, 7.847, 23.79], [7.018, 0.559, 14.869], [7.139, 4.34, 23.785], [4.696, 4.345, 23.827], [4.035, 0.786, 18.215], [4.696, 7.839, 23.83], [4.374, 2.593, 22.014], [5.82, 7.836, 19.569], [10.477, 2.191, 18.785], [8.058, 4.248, 20.2], [3.131, 4.274, 20.16], [8.369, 7.916, 20.181], [5.844, 2.592, 23.408], [9.618, 9.591, 22.022], [4.466, 4.744, 17.718], [0.579, 4.572, 19.703], [6.559, 2.727, 19.659], [4.697, 0.844, 23.83], [7.09, 6.1, 21.83], [5.843, 9.591, 23.411], [5.235, 8.189, 16.34], [2.863, 7.848, 20.29], [1.796, 9.4, 19.63], [0.594, 6.092, 23.404], [1.767, 2.837, 19.555], [6.762, 9.539, 19.809], [6.148, 4.768, 16.645], [3.256, 7.841, 22.299], [5.838, 6.092, 23.411], [0.766, 7.43, 18.814], [8.129, 0.883, 20.183], [8.503, 7.843, 22.312], [0.934, 0.531, 14.469], [7.089, 9.593, 21.826], [6.948, 6.227, 19.787], [4.373, 6.094, 22.011], [9.951, 4.345, 23.832], [9.017, 7.872, 16.341], [1.892, 7.845, 23.777], [3.773, 5.613, 15.666], [9.619, 6.095, 22.018], [2.083, 6.038, 19.62], [5.435, 9.669, 15.102], [5.709, 4.686, 19.413], [3.259, 4.343, 22.296], [2.736, 0.82, 20.082], [7.732, 2.492, 18.036], [1.846, 2.594, 21.813], [2.393, 1.836, 17.778], [1.892, 4.338, 23.77], [8.954, 0.555, 14.426], [3.261, 0.842, 22.296], [8.507, 4.344, 22.311], [9.952, 0.843, 23.83], [9.622, 2.595, 22.018], [0.598, 9.589, 23.403], [10.456, 9.848, 18.85], [8.509, 0.843, 22.308], [1.892, 0.84, 23.767], [7.898, 9.595, 18.164], [9.373, 8.036, 18.277], [1.843, 6.098, 21.817], [9.95, 7.84, 23.834], [7.094, 2.597, 21.824], [1.125, 6.246, 16.117], [5.065, 0.616, 16.523], [6.155, 2.514, 15.961], [4.96, 2.723, 18.081], [10.163, 7.191, 14.574], [3.484, 9.81, 14.627], [1.372, 8.528, 15.123], [3.033, 7.681, 16.488], [8.879, 9.164, 13.414], [0.968, 1.894, 16.153], [2.956, 5.077, 13.088], [8.93, 4.351, 12.859], [2.971, 9.518, 18.011], [7.096, 6.658, 15.889], [9.358, 4.206, 18.44], [2.268, 4.395, 17.742], [3.597, 6.459, 18.274], [7.304, 6.104, 10.057], [8.464, 5.656, 14.561], [1.707, 9.346, 12.626]]}, "structure_after_r2SCAN": {"cell_angstrom": [10.5, 10.5, 29.0], "elements": "O O O O Si O O Si Si Si O O Si O O O O Si Si O O O O O Si Si O Si O O O O O Si Si Si O Si Si Si Si O O O O O O Si O O O O O O O O O O Si Si Si O O Si O O Si O O O Si O O O O O Hf O O Hf O O O O Hf O O O O O O O Hf O Hf O Hf O O Hf O O Hf Hf Hf Hf O Hf Hf O O Hf O O Hf O O O O O O Hf Hf O Hf O O O O O Hf Hf Hf O O Hf O Hf O O Hf O O O O O Tb O Tb O O Tb O Tb O Tb O Tb Tb O O Tb O O", "tags": "10110100000110001001000101100101011111111000110110010101111011101001000121111222212212211111221112221112111221121212212121112112121222221221122211111111111111111111", "positions_angstrom": [[1.377, 5.788, 10.698], [8.428, 9.501, 7.312], [1.192, 2.524, 9.532], [-0.259, 5.675, 12.921], [6.46, 1.243, 5.835], [7.376, 6.842, 12.079], [7.334, 5.438, 5.552], [0.918, 10.482, 6.35], [5.293, 10.36, 8.08], [8.407, 6.592, 6.011], [3.147, 2.494, 5.918], [7.222, 3.594, 11.274], [6.928, 8.198, 12.764], [2.041, 4.934, 5.889], [6.105, 4.55, 7.802], [6.341, 0.931, 7.428], [5.116, 10.339, 9.67], [0.314, 2.493, 8.162], [7.405, 8.448, 8.007], [1.856, 9.976, 9.917], [0.814, 1.424, 7.072], [8.409, 8.034, 5.18], [5.873, 8.886, 7.619], [5.133, 5.282, 9.921], [0.693, 5.272, 6.756], [5.226, 10.424, 11.259], [5.607, 1.434, 11.754], [3.574, 0.929, 5.964], [9.287, 2.164, 8.555], [5.309, 2.695, 9.504], [3.861, 0.274, 7.439], [3.772, 10.029, 11.859], [2.281, 0.068, 5.452], [0.568, 9.355, 9.124], [1.232, 9.401, 13.999], [1.034, 5.124, 12.117], [3.494, 2.962, 14.707], [0.375, 6.302, 9.465], [9.0, 1.119, 9.761], [2.532, 4.222, 14.5], [2.228, 10.273, 11.445], [7.872, 6.982, 7.503], [10.147, 10.115, 5.401], [5.003, 0.852, 5.166], [8.682, 2.028, 13.976], [0.267, 7.902, 9.682], [0.218, 3.897, 7.421], [6.413, 2.349, 10.646], [1.87, 1.332, 11.78], [9.927, 5.966, 5.985], [1.153, 6.205, 7.984], [6.286, 9.416, 11.919], [7.592, 0.254, 5.175], [8.595, 0.497, 16.262], [3.555, 4.084, 7.929], [7.441, 1.192, 10.07], [9.439, 3.691, 16.413], [5.889, 7.962, 14.035], [0.754, 2.246, 11.066], [6.264, 4.364, 6.17], [0.319, 4.52, 16.291], [9.748, 10.235, 9.458], [9.459, 5.586, 9.658], [4.898, 4.13, 8.843], [9.759, 1.623, 11.126], [6.743, 2.852, 5.721], [3.355, 4.049, 6.304], [0.495, 3.578, 11.933], [0.94, 9.397, 7.554], [4.732, 4.597, 5.615], [8.635, 9.6, 5.703], [7.413, 8.208, 9.574], [3.135, 9.339, 21.842], [7.082, 5.989, 18.026], [0.98, 3.722, 14.961], [4.403, 0.447, 19.467], [7.99, 0.558, 18.235], [5.904, 0.593, 23.602], [0.606, 9.337, 21.636], [-0.636, 2.339, 23.224], [5.904, 7.595, 23.614], [6.115, 0.396, 14.746], [5.904, 4.088, 23.608], [3.461, 4.093, 23.651], [2.886, 0.509, 18.049], [3.46, 7.587, 23.653], [3.139, 2.341, 21.837], [4.651, 7.598, 19.395], [9.299, 1.967, 18.744], [6.895, 3.988, 20.029], [1.95, 4.022, 20.016], [7.172, 7.662, 20.022], [4.609, 2.34, 23.231], [8.382, 9.339, 21.845], [3.407, 4.459, 17.55], [-0.541, 4.372, 19.41], [5.415, 2.437, 19.504], [3.462, 0.592, 23.653], [5.855, 5.848, 21.653], [4.608, 9.339, 23.234], [4.438, 7.784, 16.208], [1.736, 7.605, 20.119], [0.651, 9.131, 19.455], [-0.641, 5.84, 23.227], [0.632, 2.586, 19.311], [5.601, 9.295, 19.613], [5.184, 4.418, 16.534], [2.021, 7.589, 22.122], [4.603, 5.84, 23.234], [-0.384, 7.231, 18.755], [6.941, 0.634, 20.011], [7.268, 7.591, 22.135], [0.239, 0.099, 14.408], [5.854, 9.341, 21.649], [5.765, 5.988, 19.602], [3.138, 5.842, 21.834], [8.716, 4.093, 23.655], [8.049, 7.611, 16.226], [0.657, 7.593, 23.6], [2.864, 5.346, 15.633], [8.384, 5.843, 21.841], [0.961, 5.8, 19.447], [4.666, 9.338, 15.078], [4.567, 4.412, 19.271], [2.024, 4.091, 22.119], [1.583, 0.572, 19.891], [6.603, 2.192, 17.864], [0.611, 2.342, 21.636], [1.24, 1.527, 17.548], [0.657, 4.086, 23.593], [8.04, 0.247, 14.378], [2.026, 0.59, 22.119], [7.272, 4.092, 22.134], [8.717, 0.591, 23.654], [8.386, 2.343, 21.841], [-0.638, 9.337, 23.226], [9.301, 9.603, 18.76], [7.274, 0.591, 22.131], [0.657, 0.588, 23.59], [6.775, 9.354, 17.986], [8.247, 7.8, 18.162], [0.608, 5.846, 21.64], [8.715, 7.588, 23.658], [5.859, 2.345, 21.647], [0.164, 6.084, 16.162], [4.173, 0.215, 16.536], [5.124, 2.19, 15.93], [3.826, 2.437, 17.936], [9.292, 6.982, 14.454], [2.763, 9.448, 14.606], [0.717, 8.048, 14.676], [2.171, 7.442, 16.342], [8.267, 8.896, 13.509], [-0.056, 1.718, 15.757], [2.364, 4.957, 13.062], [8.615, 3.98, 12.914], [1.861, 9.233, 17.84], [6.225, 6.26, 15.718], [8.192, 3.96, 18.238], [1.259, 4.043, 17.554], [2.517, 6.154, 18.152], [7.268, 6.068, 9.959], [7.757, 5.275, 14.484], [1.338, 9.309, 12.391]]}, "notes_on_the_results": {"known_limit": "Where our DFT code holds a lanthanide's 4f shell in the core, it uses pslibrary's PAW files with an added f projector. That projector was set by agreement with VASP, so a repeat in VASP isn't wholly independent. "}, "run_times": ["melt and quench of 2 cells with the learned potential PET-MAD, 64 runs (164 atoms): 2,140 to 5,360 s each on 4 vCPUs (AMD EPYC, Intel Xeon).", "r²SCAN relaxation in our DFT code, 128 runs (164 atoms): 125 to 1,209 s each on 16 vCPUs (AMD EPYC, Intel Xeon).", "HSE06 single point in our DFT code, 4 runs (164 atoms): 485 to 1,834 s each on 16 vCPUs (AMD EPYC, Intel Xeon)."]}